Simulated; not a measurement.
{"formula": "Sr2ScGaO5", "space_group": "Ima2", "property": "phonon spectrum", "method": {"name": "harmonic phonons by finite displacements in r²SCAN", "program": "The DFT code for the forces and phonopy 4.13 for the interpolation, with our own scripts for the force constants and sums", "known_error": "In our tests of r²SCAN on insulators without moments, the highest optical frequency at Γ, without any longitudinal shift, was typically 1.3% from the measured one (91 crystals) and the entropy at 298 K 1.2% (62), with nine in ten within about 6 and 4%, but one soft polar mode was 30% too low."}, "notes": ["The force constants are from frozen waves at 5 distinct wavevectors, on a superlattice that is at least 11 Å across.", "The LO–TO splitting is from Born charges and ε∞ found by perturbation theory with r²SCAN.", "The sums over the modes are given whether or not the crystal survives to each temperature, and leave out anharmonicity and thermal expansion.", "An instability between the calculated wavevectors could be missed, as could a weak one to a uniform strain.", "The Debye temperature is that of a Debye spectrum with the same mean frequency, and can lie far from the usual one, which rests on the sound waves.", "The dispersion's lines are in the reciprocal axes of the conventional cell, and run from Γ up to the wave that doubles the primitive cell. A point with * is interpolated, which is least sure for the lowest branches, and can make a real mode imaginary. At ζ = 0 the longitudinal modes have their shift for that direction.", "Wavevectors q are in the reciprocal axes of the conventional cell. After ≡ comes the shortest equivalent one.", "The remaining notes are on the crystal's structure and ground state.", "The gap in r²SCAN is typically 20 to 30% too narrow, by our tests."], "structure": {"cell": {"a": 15.112, "b": 5.925, "c": 5.697}, "sites": [["Sr", "8c", 0.1116, 0.0205, 0], ["Sc", "4a", 0, 0, 0.4937], ["Ga", "4b", 0.25, 0.5722, 0.0238], ["O", "4b", 0.25, 0.6592, 0.3447], ["O", "8c", 0.012, 0.7465, 0.2459], ["O", "8c", 0.1441, 0.0663, 0.4721]], "relaxed_in": "r²SCAN", "starting_structure": "a calculated one from the Materials Project"}, "values": {"has_imaginary_modes": false, "highest_frequency_cm-1": 738, "optical_frequencies_at_gamma_cm-1": [89, 96, 101, 110, 118, 121, 126, 135, 146, 153, 160, 174, 175, 179, 187, 195, 202, 202, 214, 224, 225, 229, 240, 258, 272, 276, 284, 285, 306, 308, 308, 321, 343, 348, 351, 377, 405, 407, 417, 448, 453, 503, 517, 530, 600, 605, 631, 661, 700, 714, 738], "frequencies_at_zone_boundary_cm-1": {"q = (0, 0, 1) ≡ (1, 0, 0)": [52, 64, 86, 88, 91, 100, 104, 111, 114, 130, 132, 149, 156, 156, 160, 171, 176, 181, 183, 194, 196, 210, 219, 229, 236, 241, 254, 273, 297, 306, 306, 306, 315, 319, 328, 342, 344, 361, 397, 420, 425, 432, 458, 470, 503, 517, 530, 592, 605, 647, 700, 708, 734, 737], "q = (1/2, 0, 1/2)": [69, 69, 93, 93, 105, 105, 118, 118, 123, 123, 134, 134, 146, 146, 172, 172, 195, 195, 207, 207, 220, 220, 245, 245, 254, 254, 264, 264, 294, 294, 315, 315, 331, 331, 337, 337, 363, 363, 378, 378, 412, 412, 450, 450, 522, 522, 591, 591, 633, 633, 708, 708, 724, 724], "q = (0, 1/2, 1/2)": [69, 74, 95, 96, 103, 110, 114, 118, 120, 120, 130, 130, 144, 153, 175, 176, 183, 192, 194, 212, 220, 226, 239, 249, 254, 261, 277, 279, 287, 293, 297, 310, 310, 321, 322, 328, 344, 365, 373, 400, 402, 430, 480, 488, 504, 504, 590, 604, 617, 654, 679, 712, 712, 717], "q = (1/2, 1/2, 0)": [72, 78, 84, 86, 93, 96, 103, 104, 121, 126, 127, 138, 151, 157, 168, 170, 185, 187, 190, 198, 205, 223, 229, 238, 244, 248, 277, 277, 289, 290, 298, 310, 314, 332, 345, 345, 355, 359, 361, 386, 393, 442, 450, 472, 510, 510, 598, 605, 633, 638, 691, 720, 725, 728]}, "dispersion_cm-1": {"(ζ, 0, 0)": {"ζ = 0": [0, 0, 0, 89, 96, 101, 110, 118, 121, 126, 135, 146, 153, 160, 175, 179, 180, 187, 195, 202, 203, 214, 224, 229, 234, 240, 258, 272, 283, 284, 285, 305, 308, 321, 343, 348, 351, 377, 405, 407, 417, 438, 453, 472, 503, 517, 530, 600, 605, 631, 700, 714, 735, 738], "ζ = 1/2*": [35, 38, 66, 89, 96, 100, 105, 108, 116, 121, 141, 151, 153, 166, 167, 175, 182, 185, 187, 197, 201, 205, 222, 230, 236, 238, 255, 274, 286, 292, 305, 307, 308, 317, 335, 342, 358, 363, 402, 415, 419, 436, 455, 471, 503, 517, 530, 595, 605, 639, 700, 711, 736, 736], "ζ = 1": [52, 64, 86, 88, 91, 100, 104, 111, 114, 130, 132, 149, 156, 156, 160, 171, 176, 181, 183, 194, 196, 210, 219, 229, 236, 241, 254, 273, 297, 306, 306, 306, 315, 319, 328, 342, 344, 361, 397, 420, 425, 432, 458, 470, 503, 517, 530, 592, 605, 647, 700, 708, 734, 737]}, "(0, ζ, 0)": {"ζ = 0": [0, 0, 0, 89, 96, 101, 111, 118, 121, 127, 135, 146, 153, 161, 174, 177, 179, 187, 202, 202, 206, 214, 224, 225, 240, 240, 258, 273, 276, 284, 285, 305, 308, 315, 343, 347, 351, 377, 391, 405, 417, 441, 448, 453, 503, 517, 582, 605, 631, 661, 694, 700, 718, 738], "ζ = 1/2*": [70, 77, 86, 86, 94, 95, 102, 104, 115, 118, 138, 140, 148, 160, 163, 173, 175, 187, 198, 206, 212, 218, 225, 237, 242, 250, 272, 284, 290, 295, 296, 302, 315, 333, 345, 351, 351, 360, 361, 379, 404, 430, 459, 470, 510, 510, 601, 605, 619, 654, 688, 718, 722, 732], "ζ = 1": [52, 64, 86, 88, 91, 100, 104, 111, 114, 130, 132, 149, 156, 156, 160, 171, 176, 181, 183, 194, 196, 210, 219, 229, 236, 241, 254, 273, 297, 306, 306, 306, 315, 319, 328, 342, 344, 361, 397, 420, 425, 432, 458, 470, 503, 517, 530, 592, 605, 647, 700, 708, 734, 737]}, "(0, 0, ζ)": {"ζ = 0": [0, 0, 0, 89, 101, 104, 110, 121, 126, 131, 135, 146, 153, 160, 174, 175, 181, 195, 202, 202, 211, 214, 225, 229, 231, 240, 258, 272, 276, 284, 285, 308, 308, 321, 331, 348, 351, 375, 405, 407, 414, 417, 448, 453, 517, 530, 568, 600, 631, 661, 685, 704, 714, 738], "ζ = 1/2*": [63, 71, 90, 98, 102, 107, 113, 116, 123, 128, 138, 138, 140, 144, 157, 189, 193, 203, 206, 216, 217, 219, 224, 248, 253, 254, 263, 279, 286, 306, 312, 317, 317, 318, 348, 354, 360, 364, 368, 383, 406, 421, 443, 455, 522, 522, 587, 602, 611, 653, 699, 712, 719, 730], "ζ = 1": [52, 64, 86, 88, 91, 100, 104, 111, 114, 130, 132, 149, 156, 156, 160, 171, 176, 181, 183, 194, 196, 210, 219, 229, 236, 241, 254, 273, 297, 306, 306, 306, 315, 319, 328, 342, 344, 361, 397, 420, 425, 432, 458, 470, 503, 517, 530, 592, 605, 647, 700, 708, 734, 737]}}, "density_of_states": {"bin_width_cm-1": 40, "percent_of_modes": [0, 4, 12, 9, 9, 9, 9, 9, 8, 5, 4, 3, 4, 1, 3, 3, 1, 5, 3]}, "mean_frequency_cm-1": 309, "mean_frequency_by_element_cm-1": {"Sr": 137, "Sc": 297, "Ga": 251, "O": 393}, "debye_temperature_of_the_mean_frequency_K": 593, "widest_gap_cm-1": 18, "branch_groups": [{"branches": 44, "range_cm-1": [0, 488], "kinetic_energy_percent": {"O": 47, "Sr": 27, "Sc": 13, "Ga": 12}}, {"branches": 6, "range_cm-1": [503, 661], "kinetic_energy_percent": {"O": 91}}, {"branches": 4, "range_cm-1": [679, 738], "kinetic_energy_percent": {"O": 93}}], "zero_point_energy_meV_per_atom": 57.5, "vibrational_free_energy_meV_per_atom": {"50 K": 57, "100 K": 55, "200 K": 44, "298 K": 25, "600 K": -72, "1000 K": -257}, "vibrational_entropy_J_per_K_mol_atoms": {"50 K": 1.5, "100 K": 6.0, "200 K": 15.1, "298 K": 22.6, "600 K": 38.0, "1000 K": 50.3}, "isochoric_heat_capacity_J_per_K_mol_atoms": {"50 K": 3.6, "100 K": 9.6, "200 K": 16.8, "298 K": 20.2, "600 K": 23.5, "1000 K": 24.4}, "isochoric_specific_heat_at_298_K_J_per_g_K": 0.492, "mean_on_site_force_constant_N_per_m": {"Sr": 118, "Sc": 272, "Ga": 359, "O": 177}, "rms_displacement_along_one_axis_at_298_K_Å": {"Sr": 0.085, "Sc": 0.07, "Ga": 0.069, "O": 0.091}, "rms_displacement_along_one_axis_at_0_K_Å": {"Sr": 0.041, "Sc": 0.04, "Ga": 0.037, "O": 0.06}, "rms_displacement_by_axis_at_298_K_Å": {"Sr": {"a": 0.077, "b": 0.082, "c": 0.095}, "Sc": {"a": 0.087, "b": 0.059, "c": 0.06}, "Ga": {"a": 0.062, "b": 0.07, "c": 0.073}, "O": {"a": 0.088, "b": 0.086, "c": 0.099}}}, "ground_state": {"method": "r²SCAN", "program": "dft", "energy_above_hull_meV_per_atom": 0, "magnetic_order": "none"}, "notes_on_the_results": {"notes": ["The optical frequencies at Γ are without the shift of the longitudinal modes, which takes none above the highest.", "The zone's boundary is listed only where a wave doubles the cell. The softest mode there has 76% of its kinetic energy on Sr, 13% on Sc and 11% on O, and moves the atoms mostly along c. Sr moves furthest."]}, "run_times": {"this_property": ["r²SCAN single point (18 atoms, 72 k-points): 47 s on 4 vCPUs (AMD EPYC).", "r²SCAN single point, 130 runs: from 10 s (18 atoms, 72 k-points) to 64 s (36 atoms, 36 k-points) on 16 vCPUs, summing to 51 min.", "r²SCAN DFPT permittivity and Born charges with their ground state (18 atoms, 32 k-points, further k-points of its own for the field's response): 38 s on 4 vCPUs (AMD EPYC 9R45).", "phonopy, phonon spectrum and thermal properties from given force constants (18 atoms): 8 s on 4 vCPUs (AMD EPYC).", "phonopy, phonon density of states from given force constants (18 atoms): 4 s on 4 vCPUs (AMD EPYC).", "phonopy, phonon dispersion from given force constants (18 atoms): 2 s on 4 vCPUs (AMD EPYC).", "Together these used 14 vCPU-hours."]}}